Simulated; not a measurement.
{"formula": "Mg2Ag5Zn", "space_group": "Pbam", "property": "orbital make-up of the electronic states", "method": {"name": "r²SCAN, with Löwdin's projections of the states", "program": "our DFT code", "known_error": "In our tests on 61 crystals, our DFT code and VASP agreed within 0.05 eV on a centre and 1 point on a share nine times in ten, but another choice of orbitals often changes a share by 10 to 60% of itself, and typically moves a centre by 0.1 eV, or by 0.3 for an early metal's d and 0.7 for a metal's p."}, "notes": ["Our DFT code projects the states on free atoms' orbitals, made orthogonal by Löwdin's method, and our own script averages over energy, so counts and shares are approximate.", "A shell's centre is the mean energy of the middle 80% of its filled states, over all its element's atoms, and its marks are the means around their 10% and 90% points. Its count includes its share of the bonds, so a formally empty shell has one too.", "In our tests against measurement (in arXiv:1505.05245 and arXiv:2007.11150), r²SCAN put the d states of Zn and Cd 1.6 to 3.2 eV too high.", "Energies are from the Fermi level, and states are counted down to −12 eV, or −17 for Zn 3d. A shell may have gaps between its marks, so its centre is a mean and needn't be a level. Weight in a distant band can pull a mark far out, and the centre too.", "Densities of states are of both spins, and are converged to about 5%, except beside narrow peaks and in dips. Those at the Fermi level are averaged over about 0.1 eV, so beside a steep edge they take in its tail."], "caution": "Some of these results are doubtful; see the notes after them.", "values": {"filled_shells": {"Ag 4d": {"electrons_per_atom": 9.9, "centre_eV": -5.23, "lower_mark_eV": -6.3, "upper_mark_eV": -4.1}, "Zn 3d": {"electrons_per_atom": 10.0, "centre_eV": -7.67, "lower_mark_eV": -7.8, "upper_mark_eV": -7.1}}, "states_at_the_fermi_level_per_eV_per_atom": 0.26, "mean_states_per_eV_per_atom_in_ranges_from_the_fermi_level": {"−1.5 to 0 eV": 0.29, "−0.3 to 0 eV": 0.28, "0 to 0.3 eV": 0.26, "0 to 1.5 eV": 0.25}, "shares_at_the_fermi_level_percent": {"Ag 4d": 8, "the rest": 92}, "states_at_the_fermi_level_per_eV_per_atom_of_its_element": {"Ag 4d": 0.033, "Zn 3d": 0.005}}, "structure": {"cell": {"a": 5.751, "b": 11.449, "c": 4.152}, "sites": [["Mg", "4g", 0.2201, 0.1304, 0], ["Ag", "2b", 0, 0, 0.5], ["Ag", "4g", 0.2192, 0.3838, 0], ["Ag", "4h", 0.032, 0.7453, 0.5], ["Zn", "2d", 0, 0.5, 0.5]], "relaxed_in": "r²SCAN", "starting_structure": "a calculated one from the Alexandria database"}, "ground_state": {"method": "r²SCAN", "program": "our DFT code", "energy_above_hull_meV_per_atom": 11, "magnetic_order": "none"}, "notes_on_the_results": {"notes": ["Within 1.5 eV of the Fermi level the density of states, per eV and atom and averaged over about 0.1 eV, is highest (0.31) at −1.05 eV. Within 1.5 eV of the Fermi level it is lowest (0.23) at +1.40 eV.", "The rest of the states lies in shells that aren't named, such as most elements' outer s, or in no orbital, as between the atoms. At the Fermi level it is so large that the named shells are a poor description. Most metals' empty p shells aren't projected on, so their neighbours' counts and shares take in part of that weight."]}, "run_times": {"this_property": ["Our DFT code, r²SCAN single point with density of states (16 atoms, 162 k-points, 1,152-point k-mesh for the density of states): 96 s on 16 vCPUs (Intel Xeon)."]}}